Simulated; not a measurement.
{"formula": "CoMnSeO6", "space_group": "C2/c", "property": "Bader charges", "method": {"name": "r²SCAN+U (U = 2.3 eV on Co and 1.7 eV on Mn), with Bader's analysis of the density", "program": "our DFT code", "known_error": "In our tests on over 100 crystals, our DFT code's and VASP's mean charges of an element differed by 0.01 e in the median, and by about 0.3 e at most, in perchlorates, where our DFT code's match a calculation with all the electrons."}, "notes": ["A Bader charge is not an oxidation state: in a salt it's usually smaller, and in an alloy it also counts how the atoms share the space.", "Our own script averages the atoms' charges, and gives any maximum of the density on a bond between two like atoms of a non-metal or metalloid to those atoms.", "The remaining notes are on the crystal's structure and ground state.", "In our tests on oxides, the gap in r²SCAN with a U missed measured ones by 0.5 eV on average, and was about as often too wide as too narrow.", "r²SCAN+U can choose the wrong magnetic order, or give one to a crystal that really has none.", "With a U, an order of the d orbitals can distort a crystal far more than it really does."], "structure": {"cell": {"a": 4.844, "b": 8.116, "c": 8.757, "beta": 94.13}, "sites": [["Co", "4e", 0, 0.3319, 0.25], ["Mn", "4a", 0, 0, 0], ["Se", "4e", 0, 0.6627, 0.25], ["O", "8f", 0.1305, 0.4946, 0.6365], ["O", "8f", 0.158, 0.1806, 0.635], ["O", "8f", 0.1752, 0.1741, 0.1314]], "relaxed_in": "r²SCAN+U (U = 2.3 eV on Co and 1.7 eV on Mn)", "starting_structure": "a calculated one from the Alexandria database"}, "values": {"mean_charges_e": {"Co": 1.55, "Mn": 1.92, "Se": 2.9, "O": -1.06}, "mean_basin_volumes_Å3": {"Co": 6.9, "Mn": 8.3, "Se": 6.2, "O": 10.7}}, "ground_state": {"method": "r²SCAN+U", "program": "our DFT code", "energy_above_hull_meV_per_atom": 119, "magnetic_order": "ferromagnetic", "kind_of_order_is_decided_in_this_method": false}, "notes_on_the_results": {"notes": ["The remaining notes are on the crystal's structure and ground state.", "The crystal's relaxation began in space group P-31c with 18 atoms in the primitive cell, and didn't keep that symmetry.", "The gap depends on the magnetic order: on the k-points of the final runs in r²SCAN+U, an order with opposed spins at +15.1 meV per Mn has a gap about 0.5 eV wider than the given order's."]}, "run_times": {"this_property": ["Our DFT code, r²SCAN+U single point with Bader charges (18 atoms, 256 k-points, spin-polarised): 57 s on 16 vCPUs (AMD EPYC)."]}}